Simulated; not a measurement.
{"formula": "Fe4Ir", "space_group": "I4/m", "property": "relaxed structure and formation energy", "method": {"name": "r²SCAN", "program": "dft", "known_error": "On magnetic metals in our tests, it missed measured formation enthalpies by 0.08 eV per atom and volumes by 2% on average. Its competing phases and elements may have used one too. Put on one zero, their energies agreed within 0.13 meV per atom in nine of ten, but about one magnetic run in fifty ended in another state."}, "notes": ["A learned potential took the relaxation's first steps, and DFT finished it. No distortion of lower symmetry was looked for, except any that an order of spins or orbitals brings, so the crystal may be unstable against one.", "The values with spin–orbit coupling rest on a further run, with no atom moved and the spins started along c. All the others leave it out.", "The hull is built from a list of measured and predicted phases of these elements, in the same method. Most of those were relaxed by a learned potential and then loosely by DFT, which in a few left the potential's cell as it was.", "In our tests the cohesive energies of 22 transition metals missed by 0.4 eV per atom on average, and a compound carries its elements' errors in proportion.", "The states at the Fermi level are averaged over about 0.1 eV.", "The formation energy is relative to ferromagnetic bcc Fe and fcc Ir.", "Our list of phases has no other structure of this formula, so none was compared.", "r²SCAN puts the magnetic metals Cr, Fe and Co too low in energy beside many of their compounds, so one that has been made can seem unstable, most of all where that element is among its competing phases. In our tests, the formation energies of CoSb, Co₂P, Zr₂Co, HfCo₂, FeGe, FeSi and Cr₃Si lay about 0.1 to 0.2 eV per atom above measured ones, but those of Pt's alloys with Cr or Fe (CrPt₃, FePt, FePt₃ and Fe₃Pt) lay about as far below.", "The magnetic orders were compared without spin–orbit coupling, which is strong on Ir, and can change which is lowest.", "r²SCAN can give a metal moments that are too large, or that the real one lacks, and can choose the wrong order."], "structure": {"cell": {"a": 6.541, "c": 2.91}, "sites": [["Fe", "8h", 0.1946, 0.3977, 0], ["Ir", "2a", 0, 0, 0]], "relaxed_in": "r²SCAN", "before_relaxation": {"source": "a calculated one from the Alexandria database", "space_group": "I4/m", "cell": {"a": 6.555, "c": 2.893}, "sites": [["Fe", "8h", 0.1924, 0.396, 0], ["Ir", "2a", 0, 0, 0]]}}, "values": {"formation_energy_eV_per_atom": -0.134, "energy_above_hull_meV_per_atom": 5, "cohesive_energy_eV_per_atom": 5.29, "band_gap_eV": 0.0, "states_at_fermi_level_per_eV_per_atom": 0.43, "unenhanced_sommerfeld_coefficient_mJ_per_K2_per_mol_of_atoms": 1.02, "density_g_per_cm3": 11.09, "volume_Å3_per_atom": 12.45, "magnetic_order": "ferromagnetic", "kind_of_order_is_decided_in_this_method": true, "net_moment_μB_per_formula_unit": 12.01, "formation_energy_with_spin_orbit_eV_per_atom": -0.135, "band_gap_with_spin_orbit_eV": 0.0, "states_at_fermi_level_with_spin_orbit_per_eV_per_atom": 0.47, "dimensions_of_bonding": 3, "is_polar": false, "nearest_neighbours_Å": {"Fe–Fe": 2.5, "Fe–Ir": 2.56}, "neighbours": {"Fe": "11 Fe (6 at 2.50 to 2.53 and 5 at 2.88 to 2.98 Å) and 3 Ir (2 at 2.56 and 1 at 2.90 Å)", "Ir": "12 Fe (8 at 2.56 and 4 at 2.90 Å) and 2 Ir at 2.91 Å"}, "lowest_mixture_of_other_formulas": [{"formula": "Fe13Ir3", "space_group": "P4/mmm", "share_of_atoms": 0.8, "formation_energy_eV_per_atom": -0.133, "structure_is_by_analogy": true}, {"formula": "Fe3Ir", "space_group": "P4/mmm", "share_of_atoms": 0.2, "formation_energy_eV_per_atom": -0.164, "structure_is_by_analogy": true}], "energy_above_that_mixture_meV_per_atom": 5}, "notes_on_the_results": {"notes": ["The relaxed crystal is itself among the listed phases, one from Alexandria."]}, "run_times": {"relaxation_and_ground_state": ["The learned potential PET-OMat, first guess at the structure, which DFT may not use (5 atoms): 8 s on 4 vCPUs (Intel Xeon).", "r²SCAN single point, 12 runs: from 3 s (5 atoms, 648 k-points, light settings) to 96 s (10 atoms, 768 k-points, spin-polarised) on 4 vCPUs, summing to 4.8 min.", "r²SCAN single point, 3 runs (spin-polarised, light settings): from 11 s (10 atoms, 324 k-points) to 29 s (20 atoms, 384 k-points) on 16 vCPUs, summing to 66 s.", "r²SCAN relaxation (5 atoms, 648 k-points, spin-polarised, 6 steps): 18 s on 4 vCPUs (AMD EPYC).", "r²SCAN relaxation (10 atoms, 300 k-points, spin-polarised, 7 steps): 4 s on one H100 GPU.", "r²SCAN relaxation, 2 runs (10 atoms, spin-polarised): 55 s (336 k-points, 9 steps) and 63 s (768 k-points, 6 steps) on 16 vCPUs.", "r²SCAN single point (5 atoms, 648 k-points, spin-polarised, light settings): 21 s on 4 vCPUs (Intel Xeon).", "r²SCAN single point with band energies (5 atoms, 1,536 k-points, bands at 550 k-points, spin-polarised): 30 s on 4 vCPUs (AMD EPYC 9R45).", "r²SCAN single point with density of states (5 atoms, 375 k-points, 3,000-point k-mesh for the density of states, spin-polarised): 22 s on 4 vCPUs (Intel Xeon 6975P-C).", "r²SCAN+SOC single point with density of states (5 atoms, 375 k-points, 3,000-point k-mesh for the density of states): 3.1 min on 4 vCPUs (Intel Xeon 6975P-C).", "Together these used 87 vCPU-minutes and 4 s of an H100."]}}